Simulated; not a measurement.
{"formula": "CaP", "space_group": "P-62m", "property": "point defect", "of": {"defect": "interstitial H"}, "method": {"name": "HSE06 supercell at one k-point, with the atoms held where r²SCAN left them after a search in PBEsol, and corrected for its size", "program": "VASP 6.6.1, with our DFT code for the band gap and the permittivities, and pydefect 0.10.1 for the correction", "known_error": "Hydrogen's levels were 0.09 eV from measured ones on average in eight semiconductors."}, "notes": ["Charges from +1 to −1 were calculated, in a supercell of 48 atoms whose images lie 9.5 Å apart. There, at one mean-value k-point, away from Γ, VASP relaxed 14 defect structures with PBEsol, and then, with r²SCAN, the best at each charge that the defect held. A relaxation stops, often at its first step in the second functional, once it is predicted to gain under 4 meV more in the first or 8 meV in the second, and that gain is counted. One that runs out of steps may have up to 50 meV left. The size correction (after Kumagai and Oba) uses a static permittivity of 10.0 to 15.3 by axis.", "Only its likeliest places were calculated, so a lower one may have been missed. Only the nearest neighbours are listed, so longer bonds may be left out."], "values": {"host_band_gap_eV": 1.0, "stable_charges": [1, -1], "transition_levels": [{"charges": "+1/-1", "above_valence_band_eV": 0.17, "below_conduction_band_eV": 0.84}]}, "structure": {"cell": {"a": 7.638, "c": 5.724}, "sites": [["Ca", "3f", 0.3083, 0, 0], ["Ca", "3g", 0.6428, 0, 0.5], ["P", "2e", 0, 0, 0.3042], ["P", "4h", "1/3", "2/3", 0.2007]], "relaxed_in": "r²SCAN", "starting_structure": "a calculated one from the Materials Project"}, "ground_state": {"method": "r²SCAN", "program": "our DFT code", "energy_above_hull_meV_per_atom": 0, "magnetic_order": "none"}, "notes_on_the_results": {"notes": ["VASP then ran HSE06 on three of the defect's structures and on the perfect cell, with the atoms held. Those are the states that were stable in r²SCAN or might become so, and the hybrid hasn't tested any other charge. The valence-band top is the perfect cell's highest level, moved by r²SCAN's step from its k-point to the true top, and the gap of 1.0 eV is HSE06's by our DFT code.", "As the Fermi level rises through the gap, the defect's charge goes from +1 to −1. (+1/−1) lies 0.17 eV above the valence-band top and 0.84 eV below the conduction-band bottom. It takes more than one electron at once (negative U), and there the charge 0 lies 0.11 eV higher by a hydrogen-like estimate.", "Counting from the valence-band top, the study from r²SCAN's energies, in the same gap, has (+1/−1) at 0.10 eV.", "At a charge of +1, it has 1 P at 1.47 Å. At a charge of −1, it has 2 P at 1.67 Å.", "The remaining notes are on the crystal's structure and ground state.", "At its size, the gap in r²SCAN is typically 20 to 40% too narrow, by our tests, and can be under half the real one."]}, "run_times": {"this_property": ["Our DFT code, r²SCAN single point (12 atoms, 36 k-points): 12 s on 4 vCPUs (Intel Xeon).", "Our DFT code, HSE06 single point with band energies (12 atoms, 80 k-points, bands at 2 k-points): 78 s on 16 vCPUs (Intel Xeon).", "Our DFT code, r²SCAN single point with band energies (12 atoms, 80 k-points, bands at 4 k-points): 11 s on 4 vCPUs (Intel Xeon).", "Our DFT code, r²SCAN DFPT Γ-point phonons, permittivity and Born charges with their ground state (12 atoms, 96 k-points, 288-point k-mesh for the density and further k-points of its own for the field's response): 81 s on 16 vCPUs (AMD EPYC).", "pydefect, finite-size charge corrections, 19 runs: 2 to 5 s each on 4 vCPUs (AMD EPYC), summing to 65 s.", "Its runs, timed or not, include those on the perfect crystal, and the semilocal search for the defect's structures."]}}